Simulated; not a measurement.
{"material": "amorphous Ta₀.₈Dy₀.₂O₁.₉₇N₀.₂₂ on 4H-SiC", "family": "amorphous insulators on GaN and silicon carbide", "design": {"channel": "4H-SiC", "host": "Ta", "guest": "Dy", "share": 0.2, "nitrogen": 0.1}, "what": "one cell of amorphous Ta₀.₈Dy₀.₂O₁.₉₇N₀.₂₂", "formula": "Dy6Ta25N7O61", "method": "Quenched from the melt with the learned potential PET-MAD, which also gave the vibrations, and relaxed with its cell in r²SCAN (our DFT code). The gap with vibrations is from one snapshot, so its difference from the gap at rest is noisy. A gap is at Γ. It passes over one filled level for every 20 anions, and up to as many empty ones that are spread over fewer than ten atoms. The optical permittivity is from r²SCAN in VASP.", "check_against_measurements": {"summary": "Barriers for holes were compared with 18 photoemission values from three groups, mostly of simple oxides on GaN. A change of insulator within one group's values was 0.63 eV off, against 1.03 eV for predicting no change, but among the metal oxides alone it was hardly better than predicting no change. Barriers for electrons failed the same check (1.6 eV off, no better than no change), and oxynitrides, the interface's own dipole and the other properties are unchecked.", "properties": {"barrier for holes": {"bar": "missed, with an error in a change of 0.63 eV, where 0.5 was allowed and predicting no change gives 1.03", "least_change_taken_as_resolved": "0.65 eV"}}, "failed": {"barrier for electrons": "an error in a change of 1.63 eV, against a bar of 0.50 and 1.60 for predicting no change"}}, "known_limit": "Against 12 measured cases on GaN and SiC, ten of this method's conduction edges were within about 0.8 eV, as often high as low. MgO's was about 3 eV too low, and that of an oxide of Al and Ti 1.5 eV too high. So a change in the barrier for electrons between insulators was no better than predicting none. Where our DFT code holds a lanthanide's 4f shell in the core, it uses pslibrary's PAW files with an added f projector. That projector was set by agreement with VASP, so a repeat in VASP isn't wholly independent.", "caveats": ["The learned potential treated Dy as Y. DFT has Dy with its 4f shell in the core, so the edges leave out any 4f levels.", "By our own rule, a cell is partly crystallised if its cations' strongest Bragg peak is over half a perfect crystal's. Glassy ones have 0.15 to 0.4 of it, and some lie between.", "The hybrid's gaps of these glasses can miss those of real films by about 2 eV either way. Silica's is 9.9 eV against a measured 8.9 (Afanas'ev and Stesmans, 2000), and MgO's barriers on GaN are 2.3 eV for holes and 0.1 for electrons, against a measured 1.2 and 2.8 (Supardan and colleagues, 2019)."], "quench_ps": 14.4, "partly_crystallised": false, "density_g_cm3": 7.296, "optical_permittivity_zz": 4.133, "gap_ev": {"r2scan": 3.297, "hse06": 4.183, "dielectric_dependent_pbe0": 4.874, "dielectric_dependent_pbe0_with_vibrations": 4.812}, "cations": {"Dy": {"anions_around": 6.5, "median_bond_angstrom": 2.301}, "Ta": {"anions_around": 5.76, "median_bond_angstrom": 1.983}}, "largest_force_left_ev_angstrom": 0.027, "structure_from_learned_potential": {"lattice_angstrom": [[11.55, 0.0, 0.0], [0.0, 11.55, 0.0], [0.0, 0.0, 11.55]], "sites_fractional": [["O", 0.6013, 0.3629, 0.0472], ["Ta", 0.5843, 0.9541, 0.3133], ["Ta", 0.2121, 0.1376, 0.5403], ["O", 0.8287, 0.7597, 0.1836], ["O", 0.3304, 0.5648, 0.7643], ["O", 0.6876, 0.5057, 0.6563], ["O", 0.1431, 0.625, 0.3404], ["Dy", 0.1316, 0.1513, 0.0886], ["O", 0.0807, 0.5099, 0.9077], ["O", 0.6708, 0.9925, 0.7418], ["Ta", 0.8477, 0.8832, 0.3023], ["O", 0.3779, 0.4805, 0.1581], ["O", 0.7086, 0.7277, 0.7348], ["O", 0.1934, 0.5424, 0.5588], ["N", 0.0017, 0.2227, 0.2153], ["Ta", 0.2061, 0.8182, 0.0743], ["O", 0.8901, 0.0094, 0.7961], ["O", 0.7109, 0.8109, 0.9609], ["Ta", 0.8064, 0.578, 0.7735], ["O", 0.3392, 0.3523, 0.9327], ["O", 0.6893, 0.1667, 0.9096], ["Ta", 0.2944, 0.6473, 0.6355], ["O", 0.5558, 0.2665, 0.5053], ["O", 0.4897, 0.8288, 0.7938], ["Ta", 0.7974, 0.5561, 0.4989], ["O", 0.7117, 0.9357, 0.1958], ["O", 0.2259, 0.9801, 0.1099], ["N", 0.2907, 0.2489, 0.1546], ["Ta", 0.7223, 0.4626, 0.0414], ["O", 0.1302, 0.3359, 0.7672], ["Ta", 0.9847, 0.6402, 0.2605], ["Ta", 0.9523, 0.3749, 0.1629], ["O", 0.9335, 0.5638, 0.1101], ["O", 0.1004, 0.3472, 0.0516], ["O", 0.9092, 0.6705, 0.88], ["O", 0.8632, 0.6411, 0.6126], ["O", 0.1831, 0.5453, 0.1174], ["Ta", 0.6734, 0.7724, 0.1172], ["O", 0.0875, 0.2905, 0.4485], ["O", 0.666, 0.6107, 0.1099], ["O", 0.8513, 0.5961, 0.3501], ["Ta", 0.2657, 0.3927, 0.0716], ["Dy", 0.9191, 0.3033, 0.6006], ["O", 0.293, 0.2851, 0.5748], ["O", 0.5775, 0.7771, 0.2652], ["Ta", 0.4229, 0.1848, 0.2453], ["Ta", 0.6434, 0.845, 0.8122], ["O", 0.3321, 0.8514, 0.9729], ["Ta", 0.4046, 0.3382, 0.4457], ["O", 0.0549, 0.1797, 0.9222], ["O", 0.3001, 0.0371, 0.6222], ["Ta", 0.0037, 0.3603, 0.8649], ["O", 0.1493, 0.983, 0.8343], ["O", 0.5995, 0.1146, 0.323], ["Ta", 0.0363, 0.0834, 0.7869], ["O", 0.537, 0.8772, 0.0631], ["O", 0.7347, 0.9105, 0.4111], ["N", 0.4911, 0.3234, 0.2997], ["O", 0.416, 0.6297, 0.3432], ["O", 0.2319, 0.7818, 0.6831], ["Ta", 0.4177, 0.9791, 0.0573], ["Ta", 0.1069, 0.4559, 0.4326], ["O", 0.4321, 0.9912, 0.2391], ["Ta", 0.7633, 0.1257, 0.7802], ["N", 0.7107, 0.5169, 0.8928], ["Dy", 0.3202, 0.9229, 0.7779], ["O", 0.0575, 0.7462, 0.1344], ["Ta", 0.027, 0.6381, 0.982], ["Dy", 0.5126, 0.239, 0.9383], ["O", 0.1368, 0.0712, 0.4037], ["Dy", 0.6897, 0.2796, 0.3511], ["Ta", 0.2864, 0.5828, 0.2503], ["Ta", 0.5215, 0.7197, 0.4259], ["N", 0.9095, 0.4453, 0.7588], ["O", 0.1431, 0.7464, 0.9377], ["O", 0.4127, 0.0566, 0.9122], ["O", 0.295, 0.7397, 0.1826], ["Ta", 0.9988, 0.1525, 0.3624], ["O", 0.3435, 0.1803, 0.3972], ["N", 0.0717, 0.138, 0.6315], ["Ta", 0.6011, 0.3666, 0.6315], ["O", 0.8784, 0.3754, 0.0019], ["N", 0.0221, 0.4639, 0.2864], ["O", 0.7931, 0.3756, 0.2101], ["O", 0.9668, 0.7836, 0.3539], ["Dy", 0.3124, 0.3825, 0.7407], ["O", 0.7202, 0.2406, 0.6667], ["O", 0.2781, 0.4385, 0.3697], ["O", 0.5095, 0.3214, 0.7582], ["O", 0.4328, 0.6962, 0.5621], ["O", 0.7479, 0.3942, 0.4904], ["O", 0.4931, 0.1346, 0.0973], ["O", 0.9363, 0.0158, 0.287], ["O", 0.6543, 0.6391, 0.4605], ["O", 0.513, 0.8844, 0.4461], ["O", 0.9649, 0.4712, 0.5137], ["O", 0.4584, 0.4457, 0.5674], ["O", 0.8623, 0.1969, 0.4391], ["O", 0.908, 0.2244, 0.7802]]}, "structure_after_r2scan": {"lattice_angstrom": [[10.996, 0.116, -0.039], [0.116, 11.69, 0.704], [-0.039, 0.704, 11.681]], "sites_fractional": [["O", 0.5902, 0.4034, 0.0298], ["Ta", 0.5992, 0.9585, 0.3143], ["Ta", 0.2204, 0.116, 0.5716], ["O", 0.8418, 0.7785, 0.1698], ["O", 0.3283, 0.5656, 0.7239], ["O", 0.7007, 0.5032, 0.6558], ["O", 0.1465, 0.6126, 0.3207], ["Dy", 0.1121, 0.1401, 0.1372], ["O", 0.1136, 0.4873, 0.9139], ["O", 0.6602, 0.007, 0.7443], ["Ta", 0.8734, 0.8958, 0.2854], ["O", 0.3685, 0.4715, 0.1374], ["O", 0.7404, 0.7581, 0.711], ["O", 0.1627, 0.5234, 0.5499], ["N", 0.9779, 0.2404, 0.2497], ["Ta", 0.2091, 0.8329, 0.0464], ["O", 0.8838, 0.0034, 0.833], ["O", 0.7132, 0.8203, 0.9468], ["Ta", 0.8211, 0.5967, 0.759], ["O", 0.3298, 0.3614, 0.9273], ["O", 0.6813, 0.1606, 0.9216], ["Ta", 0.2514, 0.6461, 0.6026], ["O", 0.5598, 0.254, 0.5221], ["O", 0.4903, 0.8103, 0.7792], ["Ta", 0.7983, 0.5566, 0.4928], ["O", 0.7266, 0.9528, 0.1897], ["O", 0.2322, 0.9777, 0.1119], ["N", 0.2804, 0.246, 0.1617], ["Ta", 0.7139, 0.5015, 0.0309], ["O", 0.1185, 0.3275, 0.7641], ["Ta", 0.9781, 0.6477, 0.2373], ["Ta", 0.9347, 0.386, 0.1652], ["O", 0.922, 0.5757, 0.0911], ["O", 0.0756, 0.3288, 0.0616], ["O", 0.9496, 0.6606, 0.8517], ["O", 0.8768, 0.6406, 0.5925], ["O", 0.1613, 0.5355, 0.1115], ["Ta", 0.6773, 0.7961, 0.1076], ["O", 0.0851, 0.278, 0.4651], ["O", 0.6568, 0.6385, 0.1043], ["O", 0.843, 0.6157, 0.3418], ["Ta", 0.2471, 0.3916, 0.0594], ["Dy", 0.9515, 0.2937, 0.635], ["O", 0.3004, 0.2612, 0.5915], ["O", 0.5797, 0.7893, 0.2581], ["Ta", 0.4218, 0.183, 0.254], ["Ta", 0.6485, 0.8466, 0.7952], ["O", 0.3547, 0.8754, 0.9694], ["Ta", 0.4085, 0.3171, 0.4516], ["O", 0.0823, 0.1477, 0.958], ["O", 0.3109, 0.0024, 0.6498], ["Ta", 0.0024, 0.356, 0.8786], ["O", 0.1346, 0.9342, 0.8914], ["O", 0.6105, 0.1115, 0.3368], ["Ta", 0.0411, 0.0662, 0.8341], ["O", 0.5519, 0.9158, 0.0591], ["O", 0.7666, 0.904, 0.4024], ["N", 0.4897, 0.317, 0.3038], ["O", 0.435, 0.6058, 0.3169], ["O", 0.1853, 0.7667, 0.666], ["Ta", 0.4139, 0.0085, 0.0607], ["Ta", 0.0995, 0.4467, 0.4201], ["O", 0.4345, 0.9976, 0.2473], ["Ta", 0.7579, 0.1253, 0.7972], ["N", 0.7089, 0.5721, 0.8812], ["Dy", 0.2966, 0.8556, 0.7838], ["O", 0.0584, 0.7476, 0.0948], ["Ta", 0.0605, 0.6254, 0.9725], ["Dy", 0.5159, 0.2644, 0.948], ["O", 0.1292, 0.0568, 0.4501], ["Dy", 0.6927, 0.2805, 0.3615], ["Ta", 0.2959, 0.5721, 0.235], ["Ta", 0.5102, 0.717, 0.4035], ["N", 0.9103, 0.4462, 0.7699], ["O", 0.1953, 0.7204, 0.9264], ["O", 0.3991, 0.1072, 0.9292], ["O", 0.2941, 0.7259, 0.1558], ["Ta", 0.9923, 0.1517, 0.3937], ["O", 0.3433, 0.1671, 0.4115], ["N", 0.0853, 0.1211, 0.6772], ["Ta", 0.6061, 0.3739, 0.6244], ["O", 0.8627, 0.3944, 0.0027], ["N", 0.001, 0.4723, 0.2835], ["O", 0.7699, 0.393, 0.2068], ["O", 0.9961, 0.7819, 0.3233], ["Dy", 0.3101, 0.3808, 0.7302], ["O", 0.7408, 0.253, 0.6772], ["O", 0.2712, 0.4244, 0.3669], ["O", 0.5134, 0.3285, 0.7583], ["O", 0.3691, 0.7074, 0.5006], ["O", 0.7105, 0.4135, 0.4748], ["O", 0.5037, 0.1509, 0.112], ["O", 0.9727, 0.0255, 0.2806], ["O", 0.6406, 0.6438, 0.4721], ["O", 0.5293, 0.8722, 0.443], ["O", 0.9453, 0.4493, 0.5075], ["O", 0.4518, 0.4379, 0.5537], ["O", 0.8547, 0.1834, 0.4734], ["O", 0.9161, 0.2131, 0.8206]]}, "run_times": ["r²SCAN and HSE06 on the channel's crystal in our DFT code (8 atoms): 8 s on 16 vCPUs (Intel Xeon).", "melt, quench and vibrations of the glass with PET-MAD, 6 runs (99 atoms): 1,376 to 2,006 s each on 4 vCPUs (AMD EPYC).", "r²SCAN relaxation of the glass in our DFT code, 6 runs (99 atoms): 185 to 943 s each on 16 vCPUs (Intel Xeon).", "levels of the glass in our DFT code, once with HSE06 and twice with dielectric-dependent PBE0, 6 runs (99 atoms): 320 to 649 s each on 16 vCPUs (Intel Xeon).", "melt and quench of the insulator on the channel with PET-MAD, 10 runs (275 atoms): 1,006 to 1,798 s each on 16 vCPUs (AMD EPYC).", "r²SCAN relaxation of the stack in our DFT code, 10 runs (371 atoms): 267 to 948 s each on 16 vCPUs (AMD EPYC, Intel Xeon)."]}